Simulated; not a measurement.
{"formula": "La2CuO4", "space_group": "I4/mmm", "property": "pair of antisites", "of": {"defect": "Cu and La on each other's sites", "charge": 0}, "method": {"name": "r²SCAN supercell, relaxed in a fixed cell", "program": "dft", "known_error": "It wasn't checked against measurement; in our tests larger cells changed it by up to 0.52 eV, and may change it by more where the two atoms aren't neighbours or leave their sites."}, "notes": ["Those differ slightly, which adds to the error of any difference between the runs, and can by itself fail a check.", "Only the neutral defect was calculated, though in a crystal with a gap a charged one may cost less.", "The remaining notes are on the crystal's structure and ground state.", "A measured crystal that otherwise matches it is reported with a distortion to a lower symmetry, which the calculated one lacks.", "r²SCAN can choose the wrong magnetic order, or give one to a crystal that really has none."], "caution": "Some of these results are doubtful; see the notes after them.", "structure": {"cell": {"a": 3.783, "c": 13.182}, "sites": [["La", "4e", 0, 0, 0.3613], ["Cu", "2a", 0, 0, 0], ["O", "4c", 0, 0.5, 0], ["O", "4e", 0, 0, 0.1847]], "relaxed_in": "r²SCAN", "starting_structure": "a calculated one from the Materials Project"}, "values": {"energy_to_exchange_two_nearby_atoms_eV": null}, "ground_state": {"method": "r²SCAN", "program": "dft", "energy_above_hull_meV_per_atom": 29, "magnetic_order": "antiferromagnetic"}, "notes_on_the_results": {"notes": ["Another defect let the crystal relax to a form that is 3 meV per atom lower, so the crystal is unstable at 0 K, and these numbers are for the undistorted form.", "Its energy isn't settled. One La lies 6.5 Å away, about as far as the supercell reaches, yet its bond to one O, which is 5.8 Å from the defect, goes from 2.74 to 3.05 Å. So the distortion may be that of the defect and its copies together, and a lone one's may differ. In a supercell of 84 atoms that repeats every 10.7 Å, the calculation gave 4.47 eV for the exchange of Cu–La (3.24 Å). A lone swap's energy in this crystal may be very different, so nothing here counts as a value. A learned potential (PET-OMat) finds the crystal itself ready to distort, which may be its own error, so DFT started from the undistorted crystal. Other minima weren't looked for, and one may be lower.", "The remaining notes are on the crystal's structure and ground state.", "The crystal lies 29 meV per atom above another structure of this formula, one from the Materials Project in space group I4/mmm too but with its atoms arranged differently.", "Without a U, the gap in r²SCAN of a compound with moments on an open d shell can be several times too narrow."]}, "run_times": {"this_property": ["The learned potential PET-OMat, relaxations of a supercell with an antisite pair (84 atoms, 1 defect position): 33 s on 16 vCPUs (Intel Xeon).", "r²SCAN relaxation in a fixed cell, 2 runs (84 atoms, 16 k-points, spin-polarised): 4.0 min (8 steps) and 7.5 min (14 steps) on 16 vCPUs (AMD EPYC).", "r²SCAN single point, 5 runs (spin-polarised): from 13 s (14 atoms, 270 k-points) to 4.7 min (84 atoms, 45 k-points) on 16 vCPUs (AMD EPYC), summing to 13 min.", "r²SCAN single point (14 atoms, 96 k-points, spin-polarised): 9 s on 4 vCPUs (AMD EPYC).", "r²SCAN single point (84 atoms, 16 k-points, spin-polarised): 7.3 min on 16 vCPUs (AMD EPYC).", "Together these used 8.6 vCPU-hours.", "Its runs, timed or not, include those on the perfect crystal."]}}